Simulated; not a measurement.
{"formula": "Ta2AlC", "space_group": "P6_3/mmc", "property": "the elastic constants, and the bulk, shear and Young's moduli, in a hybrid", "method": {"name": "small strains in a hybrid, starting from the crystal as relaxed in B3LYP", "program": "dft", "run_in": "B3LYP", "as_run": ["The DFT code strained the relaxed crystal in B3LYP. Its stresses are corrected for a coarse k-mesh by runs of r²SCAN. r²SCAN has next to no gap there, so that correction is rough. With unscreened exchange a metal's shear constants may be further off."], "in_general": "The crystal is strained slightly along each independent direction, in the hybrid that relaxed it and its own magnetic order. Each cell's atoms are relaxed on a coarse k-mesh, and r²SCAN's change of stress on a fine one corrects for that, except in a magnetic or correlated insulator, or where a strain nearly closes r²SCAN's gap. The moduli are Hill's means at 0 K. The DFT code relaxes the crystal and each strained cell's atoms, and gives the stresses. Our own scripts combine them and fit the constants.", "caveats": ["Those differ slightly, which adds to the error of any difference between the runs, and can by itself fail a check."]}, "caution": "Some of these results are doubtful; see the notes after them.", "values": {"bulk_modulus_in_GPa": 190, "shear_modulus_in_GPa": 107, "Young's_modulus_in_GPa": 270}, "structure": {"cell": {"a": 3.119, "c": 13.845}, "sites": [["Ta", "4f", "1/3", "2/3", 0.5901], ["Al", "2c", "1/3", "2/3", 0.25], ["C", "2a", 0, 0, 0]], "relaxed_in": "B3LYP", "starting_structure": "a calculated one from the Materials Project"}, "notes_on_the_results": {"notes": ["The DFT code strained the relaxed crystal in B3LYP. Its stresses are corrected for a coarse k-mesh by runs of r²SCAN. r²SCAN has next to no gap there, so that correction is rough. With unscreened exchange a metal's shear constants may be further off.", "Elastic constants in GPa (atoms relaxed under strains of about 2%, x along a and y in the plane of a and b): C₁₁ = 296, C₁₂ = 137, C₁₃ = 126, C₃₃ = 335, C₄₄ = 149.", "A polycrystal, by Hill's mean: bulk modulus 190 GPa, shear modulus 107 GPa, Young's modulus 270 GPa, Poisson's ratio 0.26.", "With 162 k-points on the coarse mesh in place of 128, the bulk and shear moduli are 190 and 113 GPa, and single strains' stiffnesses move by up to 17%.", "Held at the hybrid's lattice and not its own, and with its atoms relaxed, r²SCAN gives a bulk modulus of 188 GPa and a shear modulus of 122 GPa."], "on_the_method": {"caveats": ["With 162 k-points on the coarse mesh in place of 128, the bulk and shear moduli are 190 and 113 GPa, and single strains' stiffnesses move by up to 17%."]}}, "run_times": {"this_calculation": ["r²SCAN relaxation in a fixed cell for the elastic constants, 5 runs (8 atoms, 2,420 k-points): from 9 s (3 steps) to 85 s (5 steps) on 16 vCPUs, summing to 3.1 min.", "B3LYP relaxation in a fixed cell for the elastic constants, 4 runs (8 atoms, 128 k-points): from 39 s (4 steps) to 4.4 min (6 steps) on 16 vCPUs (AMD EPYC), summing to 7.4 min.", "r²SCAN single point for the elastic constants, 8 runs (8 atoms): from 3 s (128 k-points) to 5 s (162 k-points) on 4 vCPUs (AMD EPYC), summing to 30 s.", "r²SCAN single point for the elastic constants, 2 runs (8 atoms, 2,420 k-points): 8 s each on 4 vCPUs (AMD EPYC).", "r²SCAN single point for the elastic constants, 2 runs (8 atoms, 2,420 k-points): 17 to 18 s each on 16 vCPUs (Intel Xeon).", "B3LYP single point for the elastic constants, 4 runs (8 atoms, 162 k-points): 19 to 68 s each on 16 vCPUs, summing to 2.9 min.", "Together these used 3.8 vCPU-hours."]}}